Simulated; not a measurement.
{"formula": "Sc5Pd4Ag", "space_group": "P4/mmm", "property": "vacancy", "of": {"defect": "Ag vacancy", "ends_as": "Pd on Ag's site beside a vacancy of Pd", "charge": 0}, "method": {"name": "r²SCAN supercell, relaxed in a fixed cell", "program": "dft", "known_error": "In 25 pure metals the vacancy's energy was 0.3 eV from the measured one on average and up to 1.1 eV off; no alloy or metallic compound was checked, and of magnetic compounds only two oxides, whose O vacancies were 0.3 and 0.9 eV too high."}, "notes": ["It is in a supercell of 80 atoms that repeats every 9.4 Å.", "In the compound the chemical potential of Ag is at most its element's, and wherever it is lower, the vacancy costs less by as much."], "values": {"formation_energy_with_its_atom_put_in_its_element_eV": 0.97, "the_same_with_no_atom_moved_eV": 1.33, "element_as": "fcc Ag (space group Fm-3m)", "change_of_net_moment_muB": 0.0}, "structure": {"cell": {"a": 3.32, "c": 16.569}, "sites": [["Sc", "1a", 0, 0, 0], ["Sc", "2g", 0, 0, 0.1962], ["Sc", "2g", 0, 0, 0.392], ["Pd", "2h", 0.5, 0.5, 0.0979], ["Pd", "2h", 0.5, 0.5, 0.2949], ["Ag", "1d", 0.5, 0.5, 0.5]], "relaxed_in": "r²SCAN", "starting_structure": "a calculated one from the Alexandria database"}, "ground_state": {"method": "r²SCAN", "program": "dft", "energy_above_hull_meV_per_atom": 1, "magnetic_order": "none"}, "notes_on_the_results": {"notes": ["Relaxing moves the nearest atoms: 8 Sc by 0.05 Å inwards; 4 Ag by 0.02 Å outwards; 2 Pd by 0.01 to 3.38 Å inwards. One Pd atom moves into the empty site and leaves its own, so the defect is an antisite beside a vacancy of Pd. The distances that shorten by 0.4 Å or more, to under 3.6 Å, are 4 Pd–Sc from 5.69 to 2.90 Å, 4 Ag–Pd from 4.75 to 3.34 Å and 1 Pd–Pd from 6.80 to 3.37 Å.", "A learned potential (PET-OMat) gave DFT its first guess, and found no other low minimum by pushing the atoms around this vacancy. The potential also relaxed nearby atoms of other elements into the empty site. Only its lowest result was a further starting structure for DFT, with one Pd moved in from 3.4 Å away. That led to the lowest form. A form with the site still empty could persist behind a barrier, which wasn't calculated. Such a search can miss a still lower form. Also relaxed: the same site from its first guess, 0.28 eV higher (its largest move is Pd's 0.07 Å)."]}, "run_times": {"this_property": ["The learned potential PET-OMat, relaxations of a supercell with a vacancy (79 atoms, 1 defect position): 31 s on 16 vCPUs (AMD EPYC).", "r²SCAN relaxation in a fixed cell (79 atoms, 18 k-points, 4 steps): 41 s on 16 vCPUs (AMD EPYC).", "r²SCAN single point, 4 runs (79 atoms): from 29 s (18 k-points) to 99 s (100 k-points) on 16 vCPUs (AMD EPYC), summing to 4.4 min.", "r²SCAN single point, 2 runs (10 atoms): 9 s (144 k-points) and 23 s (800 k-points) on 4 vCPUs (AMD EPYC).", "r²SCAN relaxation in a fixed cell, 2 runs (18 k-points): 7.3 min (79 atoms, 3 steps) and 14 min (80 atoms, 4 steps) on 4 vCPUs (Intel Xeon).", "r²SCAN single point, 3 runs (79 atoms): from 6.3 min (18 k-points, spin-polarised) to 31 min (100 k-points) on 16 vCPUs (Intel Xeon), summing to 44 min.", "Together these used 15 vCPU-hours.", "Its runs, timed or not, include those on the perfect crystal, but not any shared ones behind its element's energy.", "Besides those, the learned potential PET-OMat, relaxations with an atom of another element moved into the empty site: 7 min on 16 vCPUs (Intel Xeon), for 64 vacancies at once."]}}